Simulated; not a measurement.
{"formula": "BaZrO3", "space_group": "Pm-3m", "property": "Bader charges", "method": {"name": "r²SCAN, with Bader's analysis of the density", "program": "our DFT code", "known_error": "In our tests on over 100 crystals, our DFT code's and VASP's mean charges of an element differed by 0.01 e in the median, and by about 0.3 e at most, in perchlorates, where our DFT code's match a calculation with all the electrons."}, "notes": ["A Bader charge is not an oxidation state: in a salt it's usually smaller, and in an alloy it also counts how the atoms share the space.", "Our own script averages the atoms' charges, and gives any maximum of the density on a bond between two like atoms of a non-metal or metalloid to those atoms.", "The remaining notes are on the crystal's structure and ground state.", "The gap in r²SCAN is typically 20 to 30% too narrow, by our tests."], "values": {"mean_charges_e": {"Ba": 1.58, "Zr": 2.64, "O": -1.41}, "mean_basin_volumes_Å3": {"Ba": 22.6, "Zr": 9.9, "O": 14.0}}, "structure": {"cell": {"a": 4.205}, "sites": [["Ba", "1a", 0, 0, 0], ["Zr", "1b", 0.5, 0.5, 0.5], ["O", "3c", 0, 0.5, 0.5]], "relaxed_in": "r²SCAN", "starting_structure": "a measured one from the Crystallography Open Database"}, "ground_state": {"method": "r²SCAN", "program": "our DFT code", "energy_above_hull_meV_per_atom": 0, "magnetic_order": "none"}, "run_times": {"this_property": ["Our DFT code, r²SCAN single point with Bader charges (5 atoms, 500 k-points): 2 s on 4 vCPUs (AMD EPYC)."]}}